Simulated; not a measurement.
{"formula": "Rb2CoBr4", "space_group": "Pnma", "property": "relaxed structure and formation energy", "method": {"name": "r²SCAN+U+rVV10 (U = 2.3 eV on Co)", "program": "dft", "known_error": "On oxides and halides with a U in our tests, it missed measured formation enthalpies by 0.03 eV per atom and volumes by 2% on average. Its competing phases and elements may have used one too. Put on one zero, their energies agreed within 0.13 meV per atom in nine of ten, but about one magnetic run in fifty ended in another state."}, "notes": ["A learned potential took the relaxation's first steps, and DFT finished it. No distortion of lower symmetry was looked for, except any that an order of spins or orbitals brings, so the crystal may be unstable against one.", "The hull is built from a list of measured and predicted phases of these elements, in the same method. Most of those were relaxed by a learned potential and then loosely by DFT, which in a few left the potential's cell as it was.", "The energies of the metals with a U, and of O₂, F₂ and Cl₂, each have a shift that is fitted to measured formation enthalpies.", "A label such as Rb1 counts that element's sites, in the structure's order.", "The formation energy is relative to bcc Rb, Co's fitted energy and solid Br₂.", "Its gap is called direct or indirect in the zone of the magnetic cell, which is twice as large as the crystal's primitive cell and folds its bands.", "In our tests on five chlorides and bromides, the gap in r²SCAN with a U was up to 1.5 eV too narrow.", "r²SCAN+U+rVV10 can choose the wrong magnetic order, or give one to a crystal that really has none."], "caution": "Some of these results are doubtful; see the notes after them.", "structure": {"cell": {"a": 9.687, "b": 7.48, "c": 13.16}, "sites": [["Rb", "4c", 0.0201, 0.25, 0.1704], ["Rb", "4c", 0.3766, 0.25, 0.9149], ["Co", "4c", 0.2744, 0.25, 0.5753], ["Br", "4c", 0.0217, 0.25, 0.9076], ["Br", "4c", 0.184, 0.25, 0.4046], ["Br", "8d", 0.1751, 0.508, 0.6544]], "relaxed_in": "r²SCAN+U+rVV10 (U = 2.3 eV on Co)", "before_relaxation": {"source": "a calculated one from the Materials Project", "space_group": "Pnma", "cell": {"a": 9.773, "b": 7.593, "c": 13.336}, "sites": [["Rb", "4c", 0.0174, 0.25, 0.1727], ["Rb", "4c", 0.3756, 0.25, 0.9162], ["Co", "4c", 0.2736, 0.25, 0.5763], ["Br", "4c", 0.0173, 0.25, 0.9097], ["Br", "4c", 0.1842, 0.25, 0.4088], ["Br", "8d", 0.1788, 0.5054, 0.6538]]}}, "values": {"formation_energy_eV_per_atom": -1.455, "energy_above_hull_meV_per_atom": 0, "band_gap_eV": 3.25, "gap_is_direct": true, "least_direct_gap_eV": 3.25, "density_g_per_cm3": 3.83, "volume_Å3_per_atom": 34.06, "magnetic_order": "antiferromagnetic", "kind_of_order_is_decided_in_this_method": true, "net_moment_μB_per_formula_unit": 0.0, "dimensions_of_bonding": 3, "is_polar": false, "nearest_neighbours_Å": {"Co–Br": 2.39, "Rb–Br": 3.4}, "neighbours": {"Rb1": "9 Br at 3.40 to 3.90 Å", "Rb2": "8 Br at 3.44 to 3.81 Å [3 more Br at 4.39 to 4.47 Å]", "Co": "4 Br (2 at 2.39 and 2 at 2.41 Å) [CoBr₄ tetrahedron, angles 105 to 117°]", "Br1": "1 Co at 2.41 Å and 4 Rb (1 at 3.44, 1 at 3.46 and 2 at 3.90 Å)", "Br2": "1 Co at 2.41 Å and 5 Rb at 3.40 to 3.81 Å", "Br3": "1 Co at 2.39 Å and 4 Rb at 3.47 to 3.67 Å"}, "shortest_distances_of_other_pairs_Å": {"Rb–Co": 3.86}, "lowest_mixture_of_other_formulas": [{"formula": "Rb3CoBr5", "space_group": "I4/mcm", "share_of_atoms": 0.643, "formation_energy_eV_per_atom": -1.582, "structure_is_by_analogy": true}, {"formula": "RbCoBr3", "space_group": "P6_3/mmc", "share_of_atoms": 0.357, "formation_energy_eV_per_atom": -1.221, "structure_is_from": "the Materials Project"}], "energy_above_that_mixture_meV_per_atom": -2}, "measured": ["Measured: volume 35.46 Å³/atom (293 K, diffraction).", "Measured: volume 35.06 Å³/atom (200 K, diffraction)."], "notes_on_the_results": {"notes": ["Another structure of this formula, one built by analogy with a form of Rb₂CoI₄, in space group P2_1/m, lies 4 meV per atom below the crystal, which counts as a tie, and has nearly the same volume.", "Occupations of the d shells' natural orbitals, out of 1 for each spin, with U = 2.3 eV on Co: Co, majority 1.00 × 5 and minority 0.99 × 2, 0.13, 0.12, 0.11.", "The electrons with a U may settle in several states, and this is the lowest that a search found in this cell."]}, "run_times": {"relaxation_and_ground_state": ["The learned potential PET-OMat, first guess at the structure, which DFT may not use (28 atoms): 16 s on 4 vCPUs (Intel Xeon).", "r²SCAN+U+rVV10 single point, 20 runs (spin-polarised): from 11 s (28 atoms, 12 k-points, light settings) to 81 s (56 atoms, 24 k-points) on 16 vCPUs (AMD EPYC), summing to 9.5 min.", "r²SCAN+U+rVV10 single point (28 atoms, 12 k-points, light settings): 27 s on 4 vCPUs (AMD EPYC).", "r²SCAN+U+rVV10 search for the lowest filling of the orbitals (28 atoms, 4 k-points, spin-polarised, light settings): 4.7 min on 4 vCPUs (AMD EPYC).", "r²SCAN+U+rVV10 search for the lowest filling of the orbitals (56 atoms, 2 k-points, spin-polarised, light settings): 48 s on 16 vCPUs (AMD EPYC).", "r²SCAN+U+rVV10 relaxation (28 atoms, 12 k-points, spin-polarised, 6 steps): 37 s on 16 vCPUs (AMD EPYC).", "r²SCAN+U+rVV10 single point with band energies, 3 runs (56 atoms, 24 k-points, spin-polarised): from 97 s (bands at 9 k-points) to 3.1 min (bands at 38 k-points) on 16 vCPUs (AMD EPYC), summing to 7.0 min.", "Together these used 5.1 vCPU-hours."]}}